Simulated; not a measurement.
{"formula": "CrTa4Se4", "space_group": "Pbam", "property": "band gap", "method": {"name": "HSE06, without phonons or spin–orbit coupling", "program": "dft", "known_error": "In our tests HSE06 closed several narrow gaps, of up to 0.3 eV, and an optical one of 0.75 eV. A zero can also be false where the real crystal has a lower symmetry."}, "notes": ["The calculation keeps the crystal's symmetry, so it could miss a gap that needs orbitals or charges to order, or atoms to pair.", "The remaining notes are on the crystal's structure and ground state.", "r²SCAN puts the magnetic metals Cr, Fe and Co too low in energy beside many of their compounds, so this crystal's energy above the hull may be too high."], "caution": "The crystal's structure or ground state is in some doubt; see the notes after the results.", "values": {"band_gap_eV": 0.0, "band_gap_with_spin_orbit_eV": null}, "structure": {"cell": {"a": 9.892, "b": 17.425, "c": 4.678}, "sites": [["Cr", "4e", 0, 0, 0.25], ["Ta", "4g", 0.0815, 0.1265, 0], ["Ta", "4g", 0.2235, 0.954, 0], ["Ta", "4h", 0.1005, 0.8781, 0.5], ["Ta", "4h", 0.2155, 0.0571, 0.5], ["Se", "4g", 0.1584, 0.8067, 0], ["Se", "4g", 0.1575, 0.5905, 0], ["Se", "4h", 0.1276, 0.201, 0.5], ["Se", "4h", 0.1457, 0.4267, 0.5]], "relaxed_in": "r²SCAN+rVV10", "starting_structure": "a guess, made by putting other elements into another crystal's structure, and relaxing or resizing it with learned potentials"}, "ground_state": {"method": "r²SCAN+rVV10", "program": "dft", "energy_above_hull_meV_per_atom": 37, "band_gap_eV": 0.0, "band_gap_with_spin_orbit_eV": 0.0, "magnetic_order": "none"}, "notes_on_the_results": {"notes": ["HSE06 with spin–orbit coupling wasn't run, since it would probably need more memory than a run is given here.", "The remaining notes are on the crystal's structure and ground state.", "The crystal's relaxation moved far from the starting structure.", "Spin–orbit coupling takes the ground state's density of states at the Fermi level from 0.17 to 0.21 per eV per atom."]}, "run_times": {"this_property": ["HSE06 single point with band energies (36 atoms, 10 k-points, bands at 7 k-points): 46 s on 32 vCPUs (AMD EPYC).", "HSE06 single point (36 atoms, 10 k-points): 31 s on 32 vCPUs (Intel Xeon).", "Together these used 41 vCPU-minutes."]}}